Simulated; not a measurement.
{"formula": "MnP2O6", "space_group": "C2/c", "property": "magnetic ground state among collinear orders", "method": {"name": "r²SCAN+U (U = 1.7 eV on Mn)", "program": "dft", "known_error": "On oxides and halides with a U in our tests, it told rightly whether a magnet has a net moment or is an antiferromagnet in 158 of 184, missed measured ordered moments by 0.3 μB on average, and gave an order to 10 of 11 that really have none. Its competing phases and elements may have used one too. Put on one zero, their energies agreed within 0.13 meV per atom in nine of ten, but about one magnetic run in fifty ended in another state."}, "notes": ["The moments are spins alone, and a site's is that within a sphere whose radius is about 0.4 of its atom's shortest bond.", "A label such as Mn1 counts that element's sites, in the structure's order.", "In our tests on oxides of divalent Mn or Ni, the gap in r²SCAN with a U was mostly too narrow, by up to 1.8 eV."], "caution": "Some of these results are doubtful; see the notes after them.", "structure": {"cell": {"a": 12.113, "b": 8.47, "c": 10.245, "beta": 119.44}, "sites": [["Mn", "4c", 0.25, 0.25, 0], ["Mn", "4e", 0, 0.5442, 0.25], ["P", "8f", 0.0091, 0.2335, 0.4782], ["P", "8f", 0.1938, 0.0069, 0.6943], ["O", "8f", 0.0343, 0.372, 0.4104], ["O", "8f", 0.0455, 0.257, 0.9189], ["O", "8f", 0.0792, 0.1128, 0.1525], ["O", "8f", 0.1378, 0.1354, 0.563], ["O", "8f", 0.2045, 0.423, 0.8229], ["O", "8f", 0.2282, 0.0775, 0.8406]], "relaxed_in": "r²SCAN+U (U = 1.7 eV on Mn)", "starting_structure": "a measured one from the Crystallography Open Database"}, "values": {"magnetic_order": "ferrimagnetic", "kind_of_order_is_decided_in_this_method": false, "net_moment_μB_per_formula_unit": 2.5, "magnetisation_T": 0.25, "site_moments_μB": {"Mn1": [4.24, -4.24], "Mn2": 4.22, "O2": [0.03, -0.03], "O5": [0.03, 0.0]}, "list_of_orders": [{"order": "spins opposed in none of the Mn1–Mn2 pairs at 3.34 Å, all of the Mn2–Mn2 pairs at 5.18 Å and none of the Mn1–Mn1 pairs at 5.69 Å", "energy_meV_per_magnetic_atom": -1.6}, {"order": "spins opposed in half of the Mn1–Mn2 pairs at 3.34 Å, none of the Mn2–Mn2 pairs at 5.18 Å and none of the Mn1–Mn1 pairs at 5.69 Å", "energy_meV_per_magnetic_atom": -1.6}, {"order": "the ground state's order (spins opposed in half of the Mn1–Mn2 pairs at 3.34 Å, none of the Mn2–Mn2 pairs at 5.18 Å and all of the Mn1–Mn1 pairs at 5.69 Å)", "energy_meV_per_magnetic_atom": -1.5}, {"order": "spins opposed in all of the Mn1–Mn2 pairs at 3.34 Å, all of the Mn2–Mn2 pairs at 5.18 Å and none of the Mn1–Mn1 pairs at 5.69 Å", "energy_meV_per_magnetic_atom": -1.4}, {"order": "parallel spins", "energy_meV_per_magnetic_atom": 0}]}, "ground_state": {"method": "r²SCAN+U", "program": "dft", "energy_above_hull_meV_per_atom": 0}, "notes_on_the_results": {"notes": ["By their coarse meshes of k-points, the list's energies can be several meV off.", "The magnetic order is undecided, since the lowest states are too close to rank with confidence. One of them has opposed spins and no net moment, and the values are for another. Spins are opposed in half of the Mn1–Mn2 pairs at 3.34 Å.", "This is the lowest state found from nine collinear starts. The list's distances and energies, per Mn, are from rougher runs with fewer k-points, on the structure relaxed from parallel spins. With the full k-points, and relaxed only where that promised a gain, this state lies 1.5 meV per Mn below parallel spins. Relaxing this order promised next to no gain, so its structure is the one to which the parallel start relaxed. The order that is lowest in the list has no final run to set against this one, so the pattern of the opposed spins is in doubt. The gap depends on the order: in r²SCAN+U and on the same k-points, another state, with opposed spins and no net moment, has a gap that is 0.14 eV wider. In the rougher runs, an opposed order at −1.5 meV per Mn has a gap in r²SCAN+U that is 0.52 eV wider than parallel spins'. The list leaves out further states, from −1.5 up."]}}